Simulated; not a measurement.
{"formula": "Gd2SCl4", "space_group": "C2/c", "property": "orbital make-up of the electronic states", "method": {"name": "r²SCAN, with Löwdin's projections of the states", "program": "our DFT code", "known_error": "In our tests on 61 crystals, our DFT code and VASP agreed within 0.05 eV on a centre and 1 point on a share nine times in ten, but another choice of orbitals often changes a share by 10 to 60% of itself, and typically moves a centre by 0.1 eV, or by 0.3 for an early metal's d and 0.7 for a metal's p."}, "notes": ["Our DFT code projects the states on free atoms' orbitals, made orthogonal by Löwdin's method, and our own script averages over energy, so counts and shares are approximate.", "A shell's centre is the mean energy of the middle 80% of its filled states, over all its element's atoms, and its marks are the means around their 10% and 90% points. Its count includes its share of the bonds, so a formally empty shell has one too.", "r²SCAN puts Gd's filled 4f states about 3 eV too high, and its empty ones too low.", "Energies are from the valence-band top, and states are counted down to −12 eV, or −17 for Gd 5d, S 3p and Cl 3p. A shell may have gaps between its marks, so its centre is a mean and needn't be a level. Weight in a distant band can pull a mark far out, and the centre too.", "The shares of the highest filled and the lowest empty state are means over any states that are degenerate with them. Those within 0.3 eV can differ, since a flatter band nearby can outweigh that state.", "The rest of the states lies in shells that aren't named, such as most elements' outer s, or in no orbital, as between the atoms. Most metals' empty p shells aren't projected on, so their neighbours' counts and shares take in part of that weight.", "The d shell of Gd is wide enough to take in part of the neighbours' states, so its weight in the filled states can be too high.", "These states are calculated without spin–orbit coupling, which would split Gd 4f.", "The remaining notes are on the crystal's structure and ground state.", "The gap of a halide in r²SCAN is typically 25 to 35% too narrow, by our tests.", "r²SCAN can choose the wrong magnetic order, or give one to a crystal that really has none."], "caution": "The crystal's structure or ground state is in some doubt; see the notes after the results.", "values": {"filled_shells": {"Gd 5d": {"electrons_per_atom": 1.6, "centre_eV": null, "lower_mark_eV": null, "upper_mark_eV": -0.6}, "Gd 4f": {"electrons_per_atom": 7.1, "centre_eV": -4.05, "lower_mark_eV": -4.1, "upper_mark_eV": -3.9}, "S 3p": {"electrons_per_atom": 4.7, "centre_eV": -0.95, "lower_mark_eV": -3.0, "upper_mark_eV": -0.2}, "Cl 3p": {"electrons_per_atom": 5.4, "centre_eV": -2.35, "lower_mark_eV": -3.7, "upper_mark_eV": -1.0}}, "shares_within_0.3_eV_of_the_valence_band_top_percent": {"S 3p": 63, "Cl 3p": 25, "Gd 5d": 7, "Gd 4f": 2, "the rest": 3}, "shares_within_0.3_eV_of_the_conduction_band_bottom_percent": {"Gd 4f": 97, "Gd 5d": 1, "the rest": 1}, "shares_of_the_highest_filled_state_percent": {"S 3p": 65, "Cl 3p": 23, "Gd 5d": 7, "Gd 4f": 2, "the rest": 2}, "shares_of_the_lowest_empty_state_percent": {"Gd 4f": 98, "Gd 5d": 1, "the rest": 1}}, "structure": {"cell": {"a": 15.255, "b": 6.374, "c": 6.949, "beta": 98.03}, "sites": [["Gd", "8f", 0.1076, 0.2055, 0.0777], ["S", "4e", 0, 0.9358, 0.25], ["Cl", "8f", 0.0899, 0.3992, 0.4222], ["Cl", "8f", 0.2191, 0.0809, 0.8192]], "relaxed_in": "r²SCAN", "starting_structure": "a calculated one from the Materials Project"}, "ground_state": {"method": "r²SCAN", "program": "our DFT code", "energy_above_hull_meV_per_atom": 2, "magnetic_order": "antiferromagnetic", "kind_of_order_is_decided_in_this_method": false}, "notes_on_the_results": {"notes": ["Part of Gd 5d lies far down, among the s bands, which pull its lower mark down to −13.3 eV, and can pull its centre too, which comes out at −3.73 eV, so neither is given as a value.", "The remaining notes are on the crystal's structure and ground state.", "Learned potentials relaxed some other structures of this formula and put them higher, and DFT didn't calculate them, so one may still be lower.", "The magnetic order is undecided, since the lowest states are too close to rank with confidence."]}, "run_times": {"this_property": ["Our DFT code, r²SCAN single point with density of states (14 atoms, 100 k-points, 800-point k-mesh for the density of states, spin-polarised): 3.0 min on 16 vCPUs (AMD EPYC)."]}}